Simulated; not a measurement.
{"formula": "Ca2Si5N8", "space_group": "P2_1", "property": "band gap under pressure", "method": {"name": "r²SCAN, from cells of slightly less and more volume with the shape and atoms relaxed, at 0 K", "program": "dft", "known_error": "In our tests of r²SCAN on nine mostly stiff crystals without moments, the gap's dE/d ln V was on average 1.0 eV from the measured one and its dE/dP 7 meV per GPa, though a soft crystal's error per GPa can be many times that."}, "notes": ["The remaining notes are on the crystal's structure and ground state.", "The gap in r²SCAN is typically 20 to 30% too narrow, by our tests."], "caution": "Some of these results are doubtful; see the notes after them.", "structure": {"cell": {"a": 5.67, "b": 9.284, "c": 6.689, "beta": 91.19}, "sites": [["Ca", "2a", 0.2203, 0, 0.3962], ["Ca", "2a", 0.266, 0.3691, 0.3975], ["Si", "2a", 0.0039, 0.6923, 0.1588], ["Si", "2a", 0.2436, 0.4684, 0.9031], ["Si", "2a", 0.2565, 0.6955, 0.5604], ["Si", "2a", 0.2582, 0.9122, 0.9228], ["Si", "2a", 0.4923, 0.1848, 0.8165], ["N", "2a", 0.0075, 0.3562, 0.9729], ["N", "2a", 0.0198, 0.7314, 0.4042], ["N", "2a", 0.1915, 0.5365, 0.6752], ["N", "2a", 0.2491, 0.101, 0.9238], ["N", "2a", 0.2559, 0.5955, 0.0935], ["N", "2a", 0.3013, 0.8524, 0.6915], ["N", "2a", 0.4831, 0.1739, 0.5644], ["N", "2a", 0.4921, 0.8655, 0.0926]], "relaxed_in": "r²SCAN", "starting_structure": "a calculated one from the Open Quantum Materials Database"}, "values": {"gap_slope_with_pressure_meV_per_GPa": null, "gap_slope_with_log_volume_eV": null, "least_direct_gap_slope_with_log_volume_eV": null, "hydrostatic_bulk_modulus_GPa": 143}, "ground_state": {"method": "r²SCAN", "program": "dft", "energy_above_hull_meV_per_atom": 25, "band_gap_eV": 3.77, "magnetic_order": "none"}, "notes_on_the_results": {"notes": ["With 2% less and more volume (steps of 0.02 in ln V), and the shape and atoms relaxed, the pressure changes by +3.00 and −2.70 GPa, which is a bulk modulus of 143 GPa. Each 1% of volume changes a by 0.38%, b by 0.18% and c by 0.43%, and the angles too.", "The r²SCAN gap changes by +103 meV when squeezed and by −144 meV when stretched. Those make no single slope. The squeezed side alone gives a dE/d ln V of −5.15 eV and the stretched side −7.21, and neither counts as a result.", "The least direct gap changes by +68 meV when squeezed and by −137 meV when stretched. Those make no single slope. The squeezed side alone gives a dE/d ln V of −3.42 eV and the stretched side −6.84, and neither counts as a result.", "The remaining notes are on the crystal's structure and ground state.", "The crystal lies 25 meV per atom above another structure of this formula, one from the Materials Project in space group Cc."]}, "run_times": {"this_property": ["r²SCAN relaxation in a fixed cell, 9 runs (30 atoms, 120 k-points): from 29 s (3 steps) to 85 s (5 steps) on 16 vCPUs, summing to 7.4 min.", "r²SCAN single point with band energies, 3 runs (30 atoms, 36 k-points, bands at 57 k-points): 14 to 25 s each on 16 vCPUs, summing to 57 s.", "Together these used 2.2 vCPU-hours."]}}